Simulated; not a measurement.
{"formula": "CoFeGe2O6", "space_group": "C2/c", "property": "lattice thermal conductivity", "of": {"temperature_K": 600}, "method": {"name": "the phonons' Boltzmann equation with three-phonon, four-phonon and isotope scattering but none by spins, and wave-like tunnelling between branches, on forces from r²SCAN+U", "program": "The DFT code, phono3py 4.13 and FourPhonon 1.3, with our own scripts for the force constants", "known_error": "In our test of r²SCAN near 300 K on 44 crystals that are bonded in three dimensions, it lay typically 13% above single crystals' measured values and 50% above polycrystals', and one in ten was off by a factor of 2. None of those was a metal or a magnet, or held hydrogen."}, "notes": ["The crystal is taken as perfectly ordered, and any mixing of its elements on one kind of site, as in a solid solution, would usually lower the conductivity, and greatly if their masses differ widely.", "The conductivity is a mean over directions, for the perfect lattice as it is at 0 K, whether or not that survives to this temperature.", "The force constants were fitted to the forces in 36 randomly displaced supercells, with Born charges found by perturbation theory with PBEsol+U, on the crystal as relaxed in that, with a U of 3.32 eV on Co and 3.5 eV on Fe.", "The forces are those of the antiferromagnetic state that was calculated, at 0 K. Heat that the spins carry is left out, and so is their scattering of phonons. That scattering would lower the lattice's part, above all where the spins are disordered. In our test at 300 K, MnF₂, MnO and MnTe, and NiO and Fe₂O₃ with a U, came out at 0.7 to 1.4 times their measured conductivities, but Cr₂O₃ at 3.4 times.", "The strongest bonds set the cubic forces' share, which says little of a loosely held atom.", "The carriers' medians are weighted by the heat that each mode carries, and that of the free path needn't be the product of the other two. These medians follow whichever modes still carry the heat, so more scattering can raise them.", "Branches are counted from the lowest at each wavevector.", "The phonons' mesh has 350 wavevectors, and a listed mode's share of the heat is that of all its equivalent wavevectors together. The modes nearest Γ also stand for the longer waves that the mesh misses, so their shares, and those of the lowest frequencies, depend on the mesh.", "Tunnelling between branches is in the conductivity, and is left out of the shares of the heat and of the medians.", "The heat capacity and the diffusivity too are the vibrations' alone.", "Wavevectors q are in the reciprocal axes of the conventional cell.", "The remaining notes are on the crystal's structure and ground state.", "In our tests on oxides, the gap in r²SCAN with a U missed measured ones by 0.5 eV on average, and was about as often too wide as too narrow.", "r²SCAN+U can choose the wrong magnetic order, or give one to a crystal that really has none."], "values": {"conductivity_W_per_m_K": 4.1, "conductivity_by_axis_W_per_m_K": {"a": 3.5, "b": 3.4, "c": 5.0}, "principal_conductivities_W_per_m_K": [3.4, 3.4, 5.5], "isotopically_pure_conductivity_W_per_m_K": 4.1, "conductivity_in_100_nm_grains_W_per_m_K": 3.2, "conductivity_by_axis_within_one_100_nm_grain_W_per_m_K": {"a": 2.9, "b": 2.6, "c": 4.0}, "frequency_below_which_heat_is_carried_in_100_nm_grains_cm-1": {"50%": 79, "90%": 226}, "percent_of_heat_by_the_lowest_three_branches_in_100_nm_grains": 69, "lattice_thermal_diffusivity_mm2_per_s": 1.2, "isochoric_heat_capacity_MJ_per_m3_K": 3.37, "heat_carriers": {"median_free_path_nm": 22, "median_speed_km_per_s": 3.2, "median_lifetime_ps": 5.9, "percent_of_heat_capacity_that_carries_half_the_heat": 0.59}, "frequency_below_which_heat_is_carried_cm-1": {"50%": 68, "90%": 199}, "percent_of_heat_by_frequency_cm-1": {"0 to 50": 33, "50 to 100": 41, "100 to 150": 10, "150 to 200": 6, "200 to 250": 4, "250 to 300": 2, "over 300": 4}, "percent_of_heat_by_branch": {"1": 20, "2": 33, "3": 23, "4": 3, "5": 2, "6": 1, "7 to 60": 18}, "modes_that_carry_the_most_heat": [{"branch": 3, "at": "q = (0, 0, 1/7)", "equivalent_wavevectors": 2, "frequency_cm-1": 64, "speed_km_per_s": 6.7, "lifetime_ps": 12, "percent_of_heat": 3.6}, {"branch": 2, "at": "q = (0, 1/5, 0)", "equivalent_wavevectors": 2, "frequency_cm-1": 27, "speed_km_per_s": 3.6, "lifetime_ps": 52, "percent_of_heat": 3.5}, {"branch": 3, "at": "q = (1/5, 0, 0)", "equivalent_wavevectors": 2, "frequency_cm-1": 47, "speed_km_per_s": 6.5, "lifetime_ps": 16, "percent_of_heat": 3.3}, {"branch": 3, "at": "q = (0, 1/5, 1/7)", "equivalent_wavevectors": 4, "frequency_cm-1": 79, "speed_km_per_s": 6.3, "lifetime_ps": 7.3, "percent_of_heat": 3.0}, {"branch": 2, "at": "q = (0, 0, 1/7)", "equivalent_wavevectors": 2, "frequency_cm-1": 35, "speed_km_per_s": 3.7, "lifetime_ps": 30, "percent_of_heat": 2.7}, {"branch": 3, "at": "q = (0, 1/5, 0)", "equivalent_wavevectors": 2, "frequency_cm-1": 44, "speed_km_per_s": 5.9, "lifetime_ps": 14, "percent_of_heat": 2.6}, {"branch": 2, "at": "q = (0, 1/5, 1/7)", "equivalent_wavevectors": 4, "frequency_cm-1": 40, "speed_km_per_s": 3.4, "lifetime_ps": 20, "percent_of_heat": 2.3}, {"branch": 3, "at": "q = (1/5, 1/5, 0)", "equivalent_wavevectors": 4, "frequency_cm-1": 63, "speed_km_per_s": 6.0, "lifetime_ps": 6.0, "percent_of_heat": 1.9}], "heat_capacity_weighted_anharmonic_linewidth_percent_of_frequency": 3.6, "cubic_forces_at_classical_thermal_displacements_percent_of_harmonic": 22, "four_phonon_percent_of_heat_carrying_phonons_scattering": 9, "tunnelling_percent_of_conductivity": 16}, "structure": {"cell": {"a": 9.689, "b": 9.121, "c": 5.178, "beta": 100.49}, "sites": [["Co", "4e", 0, 0.2286, 0.25], ["Fe", "4e", 0, 0.5904, 0.25], ["Ge", "8f", 0.1976, 0.0937, 0.7855], ["O", "8f", 0.1156, 0.2413, 0.6168], ["O", "8f", 0.1194, 0.4071, 0.1411], ["O", "8f", 0.1393, 0.0671, 0.0937]], "relaxed_in": "r²SCAN+U (U = 2.3 eV on Co and 2.5 eV on Fe)", "starting_structure": "a calculated one from the Alexandria database"}, "ground_state": {"method": "r²SCAN+U", "program": "dft", "energy_above_hull_meV_per_atom": 14, "magnetic_order": "antiferromagnetic"}, "notes_on_the_results": {"notes": ["The direction of the lowest principal value lies 17° from a.", "The conductivity would be 8% higher without four-phonon scattering, and unchanged in the relaxation-time approximation.", "Our own correction for the longest sound waves, which phono3py's mesh samples poorly, gives 14% of the conductivity.", "The grains' walls are taken to scatter every phonon. The conductivity in grains includes 0.65 W/(m K) of tunnelling, which was calculated again with the walls' scattering added to the modes' widths. The values by axis within one grain include tunnelling.", "Tunnelling isn't calculated again for the mean values without four-phonon scattering and with one isotope of each element, but is held at 0.65 W/(m K).", "By the fitted force constants, the lowest optical mode at Γ is 102 cm⁻¹, with 51% of its kinetic energy on Ge, 23% on Co, 16% on O and 10% on Fe; and the lowest mode of the waves that double the cell, at q = (1/2, 1/2, 0), is 71 cm⁻¹, with 42% of its kinetic energy on Ge, 21% on O, 20% on Fe and 17% on Co. A mode can be low because its atoms are heavy, so these shares needn't show which atom is held most loosely.", "A separate calculation of its harmonic spectrum, by frozen waves, found no imaginary mode at its own wavevectors."]}, "run_times": {"this_property": ["Drawing of randomly displaced supercells: 4 s on 4 vCPUs (AMD EPYC).", "r²SCAN+U single point, 40 runs (spin-polarised): from 3.6 min (160 atoms, 4 k-points) to 68 min (200 atoms, 9 k-points) on 16 vCPUs, summing to 10 h.", "PBEsol+U single point, 4 runs (40 atoms, spin-polarised): from 15 s (24 k-points) to 55 s (84 k-points) on 16 vCPUs (Intel Xeon), summing to 2.2 min.", "PBEsol+U search for the lowest filling of the orbitals (40 atoms, 6 k-points, spin-polarised, light settings): 9.4 min on 4 vCPUs (Intel Xeon).", "PBEsol+U relaxation (40 atoms, 54 k-points, spin-polarised, 6 steps): 90 s on 16 vCPUs (Intel Xeon).", "PBEsol+U single point with band energies, 2 runs (40 atoms, 84 k-points, spin-polarised): 32 s (bands at 21 k-points) and 96 s (bands at 124 k-points) on 16 vCPUs (Intel Xeon).", "PBEsol+U DFPT permittivity and Born charges with their ground state (40 atoms, 54 k-points, 96-point k-mesh for the field's response in a reduced basis, spin-polarised): 18 min on 32 vCPUs (Intel Xeon).", "phono3py and FourPhonon, phonon Boltzmann transport with three-phonon scattering and randomly sampled four-phonon processes, after a fit of force constants to given forces (20 atoms, 350 three-phonon q-points): 6.3 min on 16 vCPUs (Intel Xeon).", "Together these used 181 vCPU-hours."]}}